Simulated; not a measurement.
{"formula": "BaCu(CO3)F2", "space_group": "Pbcm", "property": "lattice thermal conductivity", "of": {"temperature_K": 300}, "method": {"name": "the phonons' Boltzmann equation with three-phonon, four-phonon and isotope scattering but none by spins, and wave-like tunnelling between branches, on forces from r²SCAN", "program": "The DFT code, phono3py 4.13 and FourPhonon 1.3, with our own scripts for the force constants", "known_error": "In our test of r²SCAN near 300 K on 7 crystals with such strongly damped phonons, it was typically a factor of 1.4 from the measured value, and mostly too low. None of those was a metal or a magnet, or held hydrogen."}, "notes": ["The conductivity is a mean over directions, for the perfect lattice as it is at 0 K, whether or not that survives to this temperature.", "The force constants were fitted to the forces in 46 randomly displaced supercells, with Born charges found by perturbation theory with PBEsol+U, on the crystal as relaxed in that, with a U of 7 eV on Cu.", "The forces are those of the ferromagnetic state that was calculated, at 0 K. Heat that the spins carry is left out, and so is their scattering of phonons. That scattering would lower the lattice's part, above all where the spins are disordered. In our test at 300 K, MnF₂, MnO and MnTe, and NiO and Fe₂O₃ with a U, came out at 0.7 to 1.4 times their measured conductivities, but Cr₂O₃ at 3.4 times.", "The strongest bonds set the cubic forces' share, which says little of a loosely held atom.", "The carriers' medians are weighted by the heat that each mode carries, and that of the free path needn't be the product of the other two. These medians follow whichever modes still carry the heat, so more scattering can raise them.", "Branches are counted from the lowest at each wavevector.", "The phonons' mesh has 175 wavevectors, and a listed mode's share of the heat is that of all its equivalent wavevectors together. The modes nearest Γ also stand for the longer waves that the mesh misses, so their shares, and those of the lowest frequencies, depend on the mesh.", "Tunnelling between branches is in the conductivity, and is left out of the shares of the heat and of the medians.", "The grains' walls are taken to scatter every phonon. The values by axis within one grain have the bulk crystal's tunnelling.", "The heat capacity and the diffusivity too are the vibrations' alone.", "Wavevectors q are in the reciprocal axes of the conventional cell.", "The remaining notes are on the crystal's structure and ground state.", "r²SCAN can choose the wrong magnetic order, or give one to a crystal that really has none."], "caution": "Some of these results are doubtful; see the notes after them.", "values": {"conductivity_W_per_m_K": 1.6, "conductivity_by_axis_W_per_m_K": {"a": 1.3, "b": 1.7, "c": 1.7}, "isotopically_pure_conductivity_W_per_m_K": 1.6, "conductivity_in_100_nm_grains_W_per_m_K": 1.3, "conductivity_by_axis_within_one_100_nm_grain_W_per_m_K": {"a": 1.1, "b": 1.5, "c": 1.3}, "frequency_below_which_heat_is_carried_in_100_nm_grains_cm-1": {"50%": 53, "90%": 248}, "percent_of_heat_by_the_lowest_three_branches_in_100_nm_grains": 61, "lattice_thermal_diffusivity_mm2_per_s": 0.65, "isochoric_heat_capacity_MJ_per_m3_K": 2.43, "heat_carriers": {"median_free_path_nm": 15, "median_speed_km_per_s": 2.4, "median_lifetime_ps": 4.7, "percent_of_heat_capacity_that_carries_half_the_heat": 0.62}, "frequency_below_which_heat_is_carried_cm-1": {"50%": 47, "90%": 213}, "percent_of_heat_by_frequency_cm-1": {"0 to 50": 57, "50 to 100": 26, "100 to 150": 5, "150 to 200": 2, "200 to 250": 3, "250 to 300": 3, "over 300": 5}, "percent_of_heat_by_branch": {"1": 27, "2": 21, "3": 20, "4": 4, "5": 3, "6": 1, "7 to 96": 24}, "modes_that_carry_the_most_heat": [{"branch": 3, "at": "q = (0, 0, 1/5)", "equivalent_wavevectors": 2, "frequency_cm-1": 31, "speed_km_per_s": 4.3, "lifetime_ps": 30, "percent_of_heat": 7.4}, {"branch": 1, "at": "q = (0, 0, 1/5)", "equivalent_wavevectors": 2, "frequency_cm-1": 17, "speed_km_per_s": 2.4, "lifetime_ps": 44, "percent_of_heat": 3.4}, {"branch": 3, "at": "q = (0, 1/5, 1/5)", "equivalent_wavevectors": 4, "frequency_cm-1": 50, "speed_km_per_s": 4.4, "lifetime_ps": 6.2, "percent_of_heat": 3.2}, {"branch": 2, "at": "q = (0, 0, 1/5)", "equivalent_wavevectors": 2, "frequency_cm-1": 18, "speed_km_per_s": 2.6, "lifetime_ps": 33, "percent_of_heat": 3.0}, {"branch": 1, "at": "q = (0, 1/5, 0)", "equivalent_wavevectors": 2, "frequency_cm-1": 21, "speed_km_per_s": 2.6, "lifetime_ps": 26, "percent_of_heat": 2.8}, {"branch": 1, "at": "q = (1/7, 0, 0)", "equivalent_wavevectors": 2, "frequency_cm-1": 23, "speed_km_per_s": 2.4, "lifetime_ps": 23, "percent_of_heat": 2.7}, {"branch": 2, "at": "q = (1/7, 1/5, 1/5)", "equivalent_wavevectors": 8, "frequency_cm-1": 37, "speed_km_per_s": 2.4, "lifetime_ps": 8.3, "percent_of_heat": 2.5}, {"branch": 3, "at": "q = (0, 1/5, 0)", "equivalent_wavevectors": 2, "frequency_cm-1": 40, "speed_km_per_s": 4.8, "lifetime_ps": 6.5, "percent_of_heat": 2.4}], "heat_capacity_weighted_anharmonic_linewidth_percent_of_frequency": 4.2, "cubic_forces_at_classical_thermal_displacements_percent_of_harmonic": 15, "four_phonon_percent_of_heat_carrying_phonons_scattering": 11, "tunnelling_percent_of_conductivity": 18}, "structure": {"cell": {"a": 4.91, "b": 8.521, "c": 9.537}, "sites": [["Ba", "4c", 0.2262, 0.25, 0], ["Cu", "4d", 0.256, 0.5868, 0.25], ["C", "4d", 0.2908, 0.9165, 0.25], ["O", "4d", 0.1185, 0.803, 0.25], ["O", "4d", 0.2105, 0.0577, 0.25], ["O", "4d", 0.4509, 0.3847, 0.25], ["F", "8e", 0.2605, 0.5854, 0.0495]], "relaxed_in": "r²SCAN", "starting_structure": "a measured one from the Crystallography Open Database"}, "ground_state": {"method": "r²SCAN", "program": "dft", "energy_above_hull_meV_per_atom": 0, "magnetic_order": "ferromagnetic", "kind_of_order_is_decided_in_this_method": false}, "notes_on_the_results": {"notes": ["The conductivity would be 11% higher without four-phonon scattering, and unchanged in the relaxation-time approximation.", "Our own correction for the longest sound waves, which phono3py's mesh samples poorly, gives 14% of the conductivity.", "Tunnelling isn't calculated again for the mean values without four-phonon scattering, with one isotope of each element and in grains, but is held at 0.29 W/(m K).", "By the fitted force constants, the lowest optical mode at Γ is 67 cm⁻¹, moving the atoms mostly along a, with 90% of its kinetic energy on Ba; and the lowest mode of the waves that double the cell, at q = (0, 0, 1/2), is 41 cm⁻¹, moving the atoms mostly along a, with 54% of its kinetic energy on Ba, 18% on Cu, 13% on O and 12% on F.", "At 300 K its phonons are strongly damped. Heat then also shifts their frequencies, which is left out, and can change the value by a third or more.", "A separate calculation of its harmonic spectrum, by frozen waves, found no imaginary mode at its own wavevectors.", "The remaining notes are on the crystal's structure and ground state.", "The magnetic order is undecided, since the lowest states are too close to rank with confidence.", "Without a U, the gap in r²SCAN of a compound with moments on an open d shell can be several times too narrow."]}, "run_times": {"this_property": ["Drawing of randomly displaced supercells: 3 s on 4 vCPUs (Intel Xeon).", "r²SCAN single point, 50 runs (spin-polarised): from 37 s (96 atoms, 2×2×2 k-mesh) to 2.6 min (160 atoms, 9 k-points) on 16 vCPUs (AMD EPYC), summing to 57 min.", "PBEsol+U single point, 2 runs (32 atoms, 24 k-points, spin-polarised): 27 to 28 s each on 4 vCPUs (AMD EPYC).", "PBEsol+U single point (32 atoms, 108 k-points, spin-polarised): 22 s on 16 vCPUs (AMD EPYC).", "PBEsol+U search for the lowest filling of the orbitals (32 atoms, 12 k-points, spin-polarised, light settings): 24 s on 4 vCPUs (AMD EPYC).", "PBEsol+U relaxation (32 atoms, 24 k-points, spin-polarised, 7 steps): 29 s on 16 vCPUs (AMD EPYC).", "PBEsol+U single point with band energies, 3 runs (32 atoms, 108 k-points, spin-polarised): from 21 s (bands at 7 k-points) to 35 s (bands at 55 k-points) on 16 vCPUs (AMD EPYC), summing to 85 s.", "PBEsol+U DFPT permittivity and Born charges with their ground state (32 atoms, 54 k-points, 96-point k-mesh for the field's response in a reduced basis, spin-polarised): 9.4 min on 16 vCPUs (AMD EPYC).", "phono3py and FourPhonon, phonon Boltzmann transport with three-phonon scattering and randomly sampled four-phonon processes, after a fit of force constants to given forces (32 atoms, 175 three-phonon q-points): 7.1 min on 16 vCPUs (AMD EPYC).", "Together these used 20 vCPU-hours."]}}